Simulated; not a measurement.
{"formula": "SrZnPoO5", "space_group": "C2/c", "property": "refractive index and optical absorption", "method": {"name": "r²SCAN by independent particles, moved to HSE06's gap, without excitons, local fields, phonons or spin–orbit coupling", "program": "dft", "known_error": "In our tests on 54 crystals with direct gaps over 1.2 eV, it missed the refractive index measured below the gap by 3% on average, while Abbe numbers were about a quarter too high, and absorption near the edge was often only half the measured."}, "notes": ["If p, d or f levels of Po form a band edge, spin–orbit coupling mixes them, which can brighten a weak or forbidden transition, though not one that parity forbids, and can shrink the spread between polarisations.", "The onsets share the error of HSE06's gap. In our tests on 31 oxides and halides of Zn, Cd, Ga, In, Ge, Sn or Sb, HSE06's gap was nearly always narrower than the measured one, by 0.55 eV on average.", "The remaining notes are on the crystal's structure and ground state.", "Nearly all the compounds of Po from which the hull is built are copies of like elements' compounds, so a missing competing phase is likelier than usual.", "The gap of an oxide of Zn, Cd, In or tetravalent Sn in r²SCAN is often half the real one."], "structure": {"cell": {"a": 6.974, "b": 9.584, "c": 7.723, "beta": 114.16}, "sites": [["Sr", "4e", 0, 0.3353, 0.25], ["Zn", "4e", 0, 0.6915, 0.25], ["Po", "4a", 0, 0, 0], ["O", "4e", 0, 0.0757, 0.25], ["O", "8f", 0.0998, 0.1979, 0.5941], ["O", "8f", 0.1944, 0.4462, 0.9193]], "relaxed_in": "r²SCAN", "starting_structure": "a guess, made by putting other elements into another crystal's structure, with its cell estimated from like compounds, by learned potentials and a fit to DFT's volumes"}, "values": {"refractive_index_at_long_wavelengths": 2.09, "electronic_permittivity": 4.38, "refractive_index_at_589_nm": 2.3, "refractive_index_at_589_nm_by_polarisation": {"at 12° from c": 2.2, "along b": 2.29, "at 36° from a": 2.39}, "birefringence_at_long_wavelengths": 0.131, "birefringence_at_589_nm": 0.189, "abbe_number": null, "onset_of_direct_absorption_at_1_per_μm_eV": 2.32, "onset_above_band_gap_eV": 0.28, "onset_of_direct_absorption_at_10_per_μm_eV": 2.74, "direct_absorption_at_589_nm_per_μm": 0, "efficiency_of_an_ideal_solar_cell_0.5_μm_thick_by_direct_absorption_percent": 14.1}, "ground_state": {"method": "r²SCAN", "program": "dft", "energy_above_hull_meV_per_atom": 18, "magnetic_order": "none"}, "notes_on_the_results": {"notes": ["Every transition is moved up by 1.01 eV, which makes the least direct gap 2.08 eV, as in HSE06. The band gap in HSE06 is 2.04 eV, and without phonons nothing is absorbed between the two.", "The transition across r²SCAN's least direct gap, at Γ, is forbidden or nearly so: its Kane energy 2|p|²/m is under 0.01 eV. The first transition at that point whose mean Kane energy is 1 eV or more lies 0.34 eV higher.", "Some polarisation reaches 1 per μm at 2.28 eV, and at 2.48 eV all of them do, a spread of 0.20 eV. The first polarisation lies at 12° from a and the last along b, 90° apart.", "Up to 9 eV, the mean ε₂, smoothed by 0.1 eV, has peaks of 2.9 at 4.2 eV, 1.3 at 6.2 eV and 4.1 at 8.7 eV.", "The mean index rises by 0.2728 from 656 to 486 nm, for an Abbe number of 4.8, which doesn't count, since the crystal absorbs at or near those wavelengths.", "Sunlight (AM1.5G) offers 13.7 mA/cm² above the band gap of 2.04 eV, of which a film 500 nm thick on a mirror, with no reflection at its front, absorbs 8.8. With only the radiative loss of a perfect absorber with that gap, a film's efficiency would be 14.1%."]}, "run_times": {"this_property": ["HSE06 single point with band energies (16 atoms, 63 k-points, bands at 5 k-points): 61 s on 16 vCPUs (Intel Xeon).", "r²SCAN single point with independent-particle optics, 2 runs (16 atoms, 84 k-points): 40 s (1 k-point for the optics, 32 empty bands) and 22 min (60 empty bands, k·p interpolation between the k-points) on 4 vCPUs (Intel Xeon).", "Together these used 1.8 vCPU-hours."]}}